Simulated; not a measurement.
{"formula": "AgSbF6", "space_group": "Ia-3", "property": "point defect", "of": {"defect": "Sb vacancy"}, "method": {"name": "r²SCAN supercell at one k-point, searched from several starting structures in PBEsol, corrected for its size, and set against HSE06's band edges", "program": "VASP 6.6.1, with our DFT code for the band edges and the permittivity, and pydefect 0.10.1 for the correction"}, "notes": ["The band edges are HSE06's, by our DFT code, 3.7 eV apart. Aligned by the mean electrostatic potential, HSE06's valence-band top lies 1.08 eV below r²SCAN's, and its conduction-band bottom 0.55 eV above r²SCAN's, whose gap is 2.10 eV with the supercell's settings. These values leave out spin–orbit coupling, which narrows the ground state's gap by 0.15 eV. Unless it is said below, a deep level stays put while those edges move, so its depth changes by that edge's shift.", "The remaining notes are on the crystal's structure and ground state.", "r²SCAN puts Cu's and Ag's filled d levels too high, so such a compound's gap is typically 1 to 2 eV too narrow, and can close.", "With spin–orbit coupling a gap in r²SCAN is usually too narrow, so it needn't be nearer the real one than the gap without."], "caution": "Some of these results are doubtful; see the notes after them.", "values": {"stable_charges": null, "transition_levels": null, "formation_energy_with_fermi_level_at_valence_band_top_eV": null, "formation_energy_with_fermi_level_in_mid_gap_eV": null}, "structure": {"cell": {"a": 9.72}, "sites": [["Ag", "8a", 0, 0, 0], ["Sb", "8b", 0.25, 0.25, 0.25], ["F", "48e", 0.1039, 0.1361, 0.3118]], "relaxed_in": "r²SCAN", "starting_structure": "a measured one from the Crystallography Open Database"}, "ground_state": {"method": "r²SCAN", "program": "our DFT code", "energy_above_hull_meV_per_atom": 0, "magnetic_order": "none"}, "notes_on_the_results": {"notes": ["Charges from +1 to −5 were calculated, in a supercell of 64 atoms whose images lie 9.7 Å apart. There, at one mean-value k-point, away from Γ, VASP relaxed 31 defect structures with PBEsol, and then, with r²SCAN, the best at each charge that the defect held. A relaxation stops, often at its first step in the second functional, once it is predicted to gain under 4 meV more in the first or 8 meV in the second, and that gain is counted. One that runs out of steps may have up to 50 meV left. The size correction (after Kumagai and Oba) uses a static permittivity taken as 10.2. In our DFT code's perturbation theory with r²SCAN a polar vibration is too near zero in frequency to fix the permittivity, and that vibration is taken as real and very soft.", "The defect's levels aren't settled, since at a charge of −1 a run didn't finish or didn't settle, and at a charge of +1 and −5 the whole cell rearranged. Started from the same rearrangement, the perfect supercell gains nothing that matters in PBEsol, so the rearrangement is the defect's own, and reaches too far for this cell.", "The study goes on without counting those runs of the defect, so none of the numbers below is settled. That leaves no calculated state at a charge of +1, though one there may be stable. It may lie far lower, so any formation energy below may be far too high, and any charge beyond those that were calculated is a guess. As the Fermi level rises through the gap, the defect's charge goes from 0 to −1, then −2, then −3. (0/−1) lies 0.61 eV above the valence-band top and 3.12 eV below the conduction-band bottom. (−1/−2) lies 2.01 eV above the valence-band top and 1.72 eV below the conduction-band bottom. (−2/−3) lies 2.83 eV above the valence-band top and 0.90 eV below the conduction-band bottom.", "At a charge of −3, with two unpaired electrons and 44% of the atoms' spin on one Ag, one Ag atom nearby moves 4.3 Å, into the empty site, and then has 6 F at 2.07 to 2.13 Å. At a charge of −2, with one unpaired electron and 48% of the atoms' spin on one Ag and one F, one Ag atom nearby moves 4.3 Å, into the empty site, and then has 6 F at 1.96 to 2.15 Å. At a charge of −1, one Ag atom nearby moves 4.3 Å, into the empty site, and then has 6 F at 1.99 to 2.02 Å. At a charge of 0, with one unpaired electron and 67% of the atoms' spin on four Ag, one Ag atom nearby moves 4.3 Å, into the empty site, and then has 6 F at 1.98 to 2.08 Å.", "Formation energy, not settled: 0.17 eV with the Fermi level in mid-gap (1.42 eV at the valence-band top and −4.33 eV at the conduction-band bottom), under the conditions of growth that favour the defect most, with a chemical potential, counted from the element at 0 K, of −9.44 eV for Sb, in equilibrium with solid Ag₃Sb₄F₂₄ from the Materials Project and solid AgF₂ from the Materials Project. Under the conditions that favour it least, it costs 7.39 eV more. Where the energy is below zero, the defect would form until it had moved the Fermi level.", "At a charge of −2 the defect can capture a hole from the valence-band top, which frees 2.01 eV. Its luminescence isn't settled, since its levels aren't, so these numbers are only for information. The atoms then move, by 2.6 amu^½ Å in mass-weighted distance, and give 0.79 eV to phonons, so the emission peaks at 1.22 eV. Of that relaxation, 0.61 eV is the correction for the cell's size, mostly for the ions' polarisation beyond it. The motion and its forces are only those within the cell. By the forces that set off that motion, the phonons' mean energy is 31 meV, and so the Huang–Rhys factor is 25. That makes the band 0.37 eV wide at half its height in the cold, and 0.50 eV at 300 K. The two states' parabolas cross 0.47 eV up, which is the classical barrier to capture without light. Any error in HSE06's gap passes into these energies.", "At a charge of +1, −1, −3 and −5 at least one starting structure didn't settle, or rearranged the whole cell, and is left out. At a charge of −3 or above, the vacancy's holes can bond the anions around it in many ways. So further starting structures brought those anions together, or moved one towards the empty site. The most promising new structures, if any, were also relaxed in r²SCAN, and count where it finds them clearly lower. A still lower one isn't ruled out. Not every starting structure settled in the search for a distortion that traps a hole at a charge of −1, so a lower state at a charge of 0 may have been missed. (0/−1) lies inside r²SCAN's own valence band, and is in the gap only if it really stays put while that edge moves to HSE06's.", "These further numbers aren't settled. States at a charge of +1 and −5 aren't counted, since the whole cell rearranged. If they are counted, then by r²SCAN's own states, at +1, 0, −1, −2, −3, −4 and −5, (−3/−5) lies 0.15 eV below the conduction-band bottom, and the uncounted state at a charge of +1 misses being stable by 2.81 eV. A carrier in a wide orbital is counted from its band edge there, and moves with it from r²SCAN to HSE06. The energy of so spread a hole depends on the cell. At its one k-point, the perfect crystal's highest filled level lies 0.01 eV below the valence-band top. At a charge of 0 the search for a trapped hole found one that is bound by 0.75 eV, but its level reached the gap's other edge, where this method can't follow it. The distortion that traps the hole costs 0.56 eV, so that its light would peak at 2.42 eV.", "Each charge's spin was chosen at a k-point that splits degenerate levels, and in PBEsol unless another came close there, so a higher one may be the true one. At a charge of −3, −2, −1 and 0 it has in effect become Ag on Sb's site beside a vacancy of Ag. No barrier to that change was calculated, so a plain vacancy may persist, with other levels. Only the nearest neighbours are listed, so longer bonds may be left out.", "The remaining notes are on the crystal's structure and ground state.", "Learned potentials relaxed some other structures of this formula and put them higher, and DFT didn't calculate them, so one may still be lower.", "The ground state's band edges weren't searched for again with spin–orbit coupling, so its gap with that may be too wide."], "on_the_method": {"known_error": "This sort of defect wasn't checked systematically, but donors' levels deeper than 0.1 eV were 0.4 eV from measured ones on average, and anion vacancies' 0.6 eV; formation energies were 0.5 eV off for Schottky and Frenkel pairs, nearly all in halides, and a like calculation of neutral oxygen vacancies was 0.8 eV off."}}, "run_times": {"this_property": ["Our DFT code, r²SCAN single point (32 atoms, 5×5×5 k-mesh): 13 s on 16 vCPUs (Intel Xeon).", "Our DFT code, HSE06 single point (32 atoms, 3×3×3 k-mesh): 46 s on 16 vCPUs (Intel Xeon).", "Our DFT code, r²SCAN single point with band energies (32 atoms, 4×4×4 k-mesh, bands at 4 k-points): 21 s on 4 vCPUs (Intel Xeon).", "Our DFT code, r²SCAN DFPT Γ-point phonons, permittivity and Born charges with their ground state (32 atoms, 32 k-points, further k-points of its own for the field's response): 2.2 min on 16 vCPUs (AMD EPYC).", "pydefect, finite-size charge corrections, 49 runs: 2 to 4 s each on 4 vCPUs, summing to 2.1 min.", "Its runs, timed or not, include those on the perfect crystal, and any on an element, but not those behind its hull of competing phases."]}}